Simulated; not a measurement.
{"property": "binding of a point defect to a dislocation", "host": "AlAs", "host_structure": "zinc-blende", "dislocation": "90° Shockley partial", "burgers_vector": "1/6⟨112⟩, 2.32 Å long", "line": "⟨110⟩", "glide_plane": "{111}", "core": "Al core", "form": "glide set, with the double-period reconstruction", "defect": "Cr in place of Al", "series": ["Substitutes for Al, and its vacancy, at the 90° Shockley partial (Al core; double period) in AlAs, by defect", "Cr in place of Al at the dislocations of AlAs, by dislocation"], "definition": "The defect's energy in the perfect crystal less that at its best place found at the core, each over the same cell without it, so that a positive value means attraction. The defect is defined by the atoms added and removed, and may take any shape. The main value has the Fermi level at the middle of each method's own gap, and on each side the charge that HSE06 makes stable there, among those found. The cores' own bands keep their filling.", "cell": "A periodic cell of 576 atoms, 16.1 Å long along the line, has two straight dislocations of opposite sign, joined by a ribbon of intrinsic stacking fault. Each lies 20 Å from the nearest other, and the cell was strained to cancel its mean stress, except along the line. The two cores are chemically unlike, and can carry opposite charges, which shifts each one's electrostatic potential. One dislocation takes the defect.", "method": "Plane-wave PAW DFT in our DFT code, at 0 K, with no vibrations or spin–orbit coupling. Every run has a cutoff of 330 eV (the middle of its fade, and below the program's default for many elements), with our DFT code's larger frozen core for As, and Gaussian smearing of 0.01 eV. r²SCAN relaxed the structures, at its own lattice. The values in HSE06 and a dielectric-dependent r²SCAN hybrid (12.1% exact exchange, which is 1/ε∞ in r²SCAN) are single points on those. Each supercell's energy follows our DFT code's search for lower electronic states, magnetic ones included. The reference is a perfect supercell of 576 atoms with the same length along the line. Forces are under 0.02 eV/Å, at the k-point (¼, ¼, ¼). Charged cells have Kumagai and Oba's correction, with r²SCAN's static permittivity (a mean of 10.3), and the two cells are aligned by the potential at the atoms farthest from the cores. A charge counts only where our own test finds its carriers bound to the defect, and not spread through the cell or along a core. A carrier that only a hybrid's own relaxation would trap is missed.", "search": "At the core the learned potential PET-OMat made 64 relaxations, from unlike sites and from random leaps. At each charge of the main search another learned potential relaxed 44 starts. DFT relaxed 26 structures: the lowest of those and some sites picked for their strain or bonding, and at other charges its own lowest and some with a bond opened. The perfect crystal was searched likewise, with 4 in DFT.", "known_errors": "This kind of calculation missed its small check against measurements. In Si, r²SCAN binds neutral O 44% and neutral B 90% more strongly than measured, and neutral Au 53% more weakly, though measurements average over sites. A weaker check of sites, mostly against images of nitride alloys, passed with 9 of 10: in eight cases in GaN, AlN and diamond (four from one experiment) r²SCAN puts the solute on the observed side of the core, as its size alone would, and in GaN it picks the dislocation that gathers more Al, but not the one that gathers more Mg. Binding energies in other hosts, and the charge levels, are unchecked. In 15 repeats, a cell with 1.8 times the atoms changed r²SCAN's binding by 0.025 eV (3%) on average, and by up to 0.08 eV (20%) for a charged dopant in GaAs. In 5, a longer line changed it by 0.016 eV (1%) on average. In 29 random cases, two searches from different seeds, one twice as wide and neither with exchanges of atoms, gave main values within 0.05 eV in 25. For a vacancy and an interstitial in SiC they differed by 0.6 and 0.7 eV (19 and 66%). In 6 cases the energy at some charge differed by over 0.1 eV, so the other charges and the levels are less sure. On 67 bindings in 14 semiconductors, r²SCAN in VASP differed by 0.024 eV (2%) on average, and at most by 0.18 eV (43%), for Cu in InP. That leaves out five in which VASP ended in another spin state, and those in which it gave no value. In 58 tests of r²SCAN, PBEsol and RPBE on small cells, these settings gave forces within 0.5% of those at 600 eV with the default cores.", "doubts": ["A charged defect's binding here includes the electrostatic potential of a charged line, which depends on the distance to the other core, and in a real crystal on its screening."], "charge": {"at_the_core": 1, "in_the_perfect_crystal": -1}, "binding_energy_eV": {"r²SCAN": 1.23, "HSE06": 1.29, "dielectric-dependent r²SCAN hybrid": 1.25}, "agreement": "All find attraction. They span 0.06 eV, or 5% of their mean size.", "by_charge": {"+3": {"r²SCAN at the core": "3 As + 1 Al at 2.50–3.05 Å, 4.0 μB, but not stable while the clean core is neutral, so the core itself may hold these carriers", "r²SCAN in the perfect crystal": "not calculated"}, "+2": {"r²SCAN at the core": "4 As + 2 Al at 2.49–3.04 Å, 3.0 μB, but not stable while the clean core is neutral, so the core itself may hold these carriers", "r²SCAN in the perfect crystal": "not calculated"}, "+1": {"r²SCAN at the core": "4 As + 2 Al at 2.54–2.86 Å, 4.0 μB", "r²SCAN in the perfect crystal": "4 As at 2.43 Å, 2.0 μB", "binding_eV": {"r²SCAN": 1.57, "HSE06": 2.05}}, "0": {"r²SCAN at the core": "3 As + 1 Al at 2.41–2.70 Å, 3.0 μB", "r²SCAN in the perfect crystal": "4 As at 2.46–2.47 Å, 3.0 μB", "binding_eV": {"r²SCAN": 0.63, "HSE06": 0.76}}, "−1": {"r²SCAN at the core": "4 As at 2.50–2.58 Å, 4.0 μB", "r²SCAN in the perfect crystal": "4 As at 2.50 Å, 4.0 μB", "binding_eV": {"r²SCAN": 0.37, "HSE06": 0.38}}, "−2": {"r²SCAN at the core": "not calculated", "r²SCAN in the perfect crystal": "4 As at 2.51 Å, 5.0 μB"}}, "charge_levels": {"about": "Transitions between the charges that count, in eV above the perfect crystal's valence edge, so with no shallow, hydrogen-like ones. HSE06 has only the charges that r²SCAN makes stable, or nearly so, in or near its gap, at the core or in the crystal. The core's are given only within the window in which the clean core stays neutral, as judged by the clean array's bands and by opening a bond to trap two carriers. Here it's narrowed by a deeper trap, which separate runs found by relaxing a guest's charged form without the guest.", "r²SCAN": {"crystal's_gap": 1.81, "in_the_perfect_crystal": {"+1/0": 0.41, "0/−1": 1.05}, "window": [0.81, 1.29], "at_the_core": "none found", "binding_eV_with_the_Fermi_level_at_the_window's_ends": [1.17, 0.46]}, "HSE06": {"crystal's_gap": 2.09, "in_the_perfect_crystal": {"+1/0": 0.33, "0/−1": 0.99}, "window": [0.97, 1.68], "at_the_core": {"+1/−1": 1.5}, "binding_eV_with_the_Fermi_level_at_the_window's_ends": [1.42, 0.38]}}, "by_place": {"about": "r²SCAN's binding at each unlike place that it relaxed, with the charge 0 there and in the perfect crystal. It leaves out 3 where the defect didn't hold that charge or the other dislocation changed, which may be lower.", "columns": ["x from the core's middle (Å)", "y", "the clean site's volume (% over the crystal's)", "nearest atoms", "binding (eV)"], "rows": [[-0.6, 0.5, 1.8, "3 As + 1 Al at 2.41–2.70 Å", 0.63], [-0.2, -2.7, 6.4, "4 As at 2.46–2.55 Å", 0.54], [-1.2, 3.6, -5.0, "4 As at 2.43–2.51 Å", 0.25], [9.1, -9.4, 0.0, "4 As at 2.45–2.47 Å", 0.04, "between the dislocations"]]}, "structures_in_r²SCAN": {"about": "Of the main states. Atoms are given in Å from the guest, with z along the line, and at the core y normal to {111}. The crystal's nearest neighbours are 2.46 Å apart. A Löwdin charge depends on its basis, and suits only a comparison of the two places.", "clean_core": {"period_ang": 8.03, "in_8.03_ang_of_line": {"rings_of_3_4_5_or_7_atoms": {"5": 4, "7": 8}, "atoms_without_their_four_usual_neighbours": {"Al bonded to 1 Al and 3 As": 4}}, "shortest_and_longest_bonds_ang": {"Al–As": [2.4, 2.6], "Al–Al": [2.57, 2.58]}, "least_and_greatest_bond_angle_deg": [92, 136]}, "at_the_core": {"ang_from_the_core's_middle": 1.3, "side": "level with its middle", "clean_site's_Voronoi_volume_percent_over_the_crystal's": 2.3, "clean_site's_neighbours": {"Al": 1, "As": 3}, "electron's_potential_energy_at_the_clean_site_over_the_far_atoms'_eV": 0.97, "nearest_atoms": "4 As + 2 Al at 2.54–2.86 Å", "ang_off_its_site": 1.9, "host_atoms_that_moved_over_0.3_bonds": 1, "Lowdin_charge_e": 0.85, "moment_added_to_the_cell_muB": 4.0, "guest's_Hirshfeld_moment_muB": 3.86, "charge_correction_eV": 0.07, "atoms": ["Cr 0.00 0.00 0.00", "As 1.75 -0.92 1.59", "As 0.87 2.44 -0.21", "As 1.07 -0.68 -2.41", "Al -1.92 0.29 2.04", "As -2.75 -0.77 -0.08", "Al -1.84 0.18 -2.18", "Al 0.55 0.17 3.32", "Al -0.13 3.45 1.74", "Al 1.23 -3.27 1.79", "As -2.42 2.66 1.83", "Al 1.08 -3.16 -2.28", "Al -0.08 3.39 -2.22", "Al -2.51 -3.25 -0.16", "As -2.35 2.56 -2.24", "Al 3.68 0.04 -2.24", "Al 4.01 -0.02 1.79"]}, "in_the_perfect_crystal": {"nearest_atoms": "4 As at 2.50 Å", "ang_off_its_site": 0.0, "host_atoms_that_moved_over_0.3_bonds": 0, "Lowdin_charge_e": 0.88, "moment_added_to_the_cell_muB": 4.0, "guest's_Hirshfeld_moment_muB": 3.62, "charge_correction_eV": 0.07, "atoms": ["Cr 0.00 0.00 0.00", "As 1.24 -0.79 -2.02", "As -0.03 2.50 -0.07", "As 1.17 -0.90 2.01", "As -2.37 -0.80 0.06", "Al -1.16 3.26 1.95", "Al 0.01 -0.04 3.98", "Al 1.18 -3.23 -1.99", "Al -2.32 -3.23 0.03", "Al 0.04 0.00 -3.98", "Al -3.47 0.00 -1.96", "Al 2.28 3.27 -0.03", "Al 3.45 -0.04 2.00", "Al -3.52 -0.01 2.02", "Al 1.18 -3.31 2.04", "Al -1.17 3.32 -2.03", "Al 3.52 -0.01 -2.04"]}}, "run_times": ["r²SCAN relaxation of the host alone in the dipole's cell, with a search for lower electronic states, in our DFT code (576 atoms): 30 s on one H100.", "a search of a defect's sites and shapes, with the learned potential PET-OMat, 2 runs (576 atoms): 132 to 205 s each on 16 vCPUs (AMD EPYC 9755).", "r²SCAN relaxation of the defect in the dipole's cell, with a search for lower electronic states, in our DFT code, 26 runs (576 atoms): 51 to 201 s each on one H100.", "relaxations with a learned potential, and not DFT, 9 runs (576 atoms): 2 to 10 s each on one shared H100.", "r²SCAN relaxation of the host after the guest has left, in the dipole's cell, with a search for lower electronic states, in our DFT code, 6 runs (576 atoms): 40 to 52 s each on one H100.", "HSE06 single point of the defect in the dipole's cell, with a search for lower electronic states, in our DFT code, 5 runs (576 atoms): 138 to 221 s each on one H100.", "HSE06 single point of the host alone in the dipole's cell, with a search for lower electronic states, in our DFT code (576 atoms): 49 s on one H100.", "r²SCAN relaxation of carriers that the clean core traps, in the dipole's cell, with a search for lower electronic states, in our DFT code, 2 runs (576 atoms): 29 to 52 s each on one H100.", "HSE06 single point of carriers that the clean core traps, in the dipole's cell, with a search for lower electronic states, in our DFT code (576 atoms): 49 s on one H100.", "dielectric-dependent r²SCAN hybrid single point of the defect in the dipole's cell, with a search for lower electronic states, in our DFT code (576 atoms): 156 s on one H100.", "dielectric-dependent r²SCAN hybrid single point of the host alone in the dipole's cell, with a search for lower electronic states, in our DFT code (576 atoms): 77 s on one H100.", "r²SCAN relaxation of the host alone in the perfect supercell, with a search for lower electronic states, in our DFT code (576 atoms): 24 s on one H100.", "r²SCAN relaxation of the defect in the perfect supercell, with a search for lower electronic states, in our DFT code, 4 runs (576 atoms): 58 to 96 s each on one H100.", "HSE06 single point of the defect in the perfect supercell, with a search for lower electronic states, in our DFT code, 4 runs (576 atoms): 64 to 224 s each on one H100.", "HSE06 single point of the host alone in the perfect supercell, with a search for lower electronic states, in our DFT code (576 atoms): 50 s on one H100.", "dielectric-dependent r²SCAN hybrid single point of the defect in the perfect supercell, with a search for lower electronic states, in our DFT code (576 atoms): 251 s on one H100.", "dielectric-dependent r²SCAN hybrid single point of the host alone in the perfect supercell, with a search for lower electronic states, in our DFT code (576 atoms): 72 s on one H100."]}